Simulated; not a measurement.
{"formula": "LaAg2", "space_group": "P6/mmm", "property": "plasma frequency and Fermi velocity", "method": {"name": "r²SCAN", "program": "The DFT code and BoltzTraP2 26.3.1", "known_error": "In our tests on 28 metals, its plasma frequencies missed the measured ones by 13% in the median and were mostly too high, most of all in the magnets Fe and FeSn, at 1.7 and 2.6 times the measured."}, "notes": ["BoltzTraP2 interpolated the bands from 520 irreducible k-points. The sums over the Fermi surface are at 300 K, without spin–orbit coupling. The plasma frequency is Drude's, unscreened. All electrons are taken to have one mean free path λ, which isn't calculated. Correlations that make electrons heavier are left out."], "caution": "The crystal's structure or ground state is in some doubt; see the notes after the results.", "values": {"plasma_frequency_eV": 4.75, "rms_fermi_velocity_1e5_m_per_s": 5.32, "resistivity_times_mean_free_path_1e-16_ohm_m2": 12.5, "lowest_plasma_frequency_eV": 3.96, "highest_plasma_frequency_eV": 5.1, "resistivity_times_mean_free_path_along_best_axis_1e-16_ohm_m2": 11.0, "resistivity_times_mean_free_path_along_worst_axis_1e-16_ohm_m2": 17.7}, "structure": {"cell": {"a": 4.793, "c": 3.734}, "sites": [["La", "1a", 0, 0, 0], ["Ag", "2d", "1/3", "2/3", 0.5]], "relaxed_in": "r²SCAN", "starting_structure": "a calculated one from the Alexandria database"}, "ground_state": {"method": "r²SCAN", "program": "dft", "energy_above_hull_meV_per_atom": 7, "magnetic_order": "none"}, "notes_on_the_results": {"notes": ["The plasma frequency is 5.10 eV in the ab plane and 3.96 along c, with a root mean square of 4.75. On their own k-mesh, these sums have 0.76 states per eV and atom at the Fermi level.", "The resistivity times λ is 11.0 × 10⁻¹⁶ Ω m² in the ab plane and 17.7 along c, with a harmonic mean of 12.5.", "The remaining notes are on the crystal's structure and ground state.", "The crystal lies 7 meV per atom above another structure of this formula, one from the Materials Project in space group Imma."]}, "run_times": {"this_property": ["r²SCAN single point with band energies, 5 runs (3 atoms, 704 k-points): from 9 s (bands at 98 k-points) to 13 s (bands at 520 k-points) on 4 vCPUs (AMD EPYC), summing to 57 s.", "BoltzTraP2, band interpolation and Boltzmann transport, 3 runs (3 atoms, 3 bands): from 10 s (98 irreducible k-points) to 12 s (520 irreducible k-points) on 4 vCPUs (AMD EPYC), summing to 32 s.", "Together these used 5.9 vCPU-minutes."]}}